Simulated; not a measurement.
{"formula": "YPdPtAg", "space_group": "Pmmm", "property": "electric field gradients and quadrupole couplings", "method": {"name": "r²SCAN", "program": "our DFT code", "known_error": "These runs use's own PAW data, which differ from the ground state's."}, "notes": ["The gradients are for atoms at rest. Vzz is the tensor's principal value of largest size. A coupling is the size of eQVzz/h, for the isotope's tabulated quadrupole moment Q (Stone, IAEA, INDC(NDS)-0833, 2021).", "Spin–orbit coupling is left out, which can move the gradients at and beside Pt. In our tests it moved some heavy elements' by next to nothing, and Bi's in Bi₂Se₃ by over half.", "We haven't compared a gradient at Pt with measurement, so the known error doesn't cover it."], "caution": "Some of these results are doubtful; see the notes after them.", "structure": {"cell": {"a": 3.947, "b": 4.2, "c": 4.321}, "sites": [["Y", "1a", 0, 0, 0], ["Pd", "1d", 0.5, 0, 0.5], ["Pt", "1f", 0.5, 0.5, 0], ["Ag", "1g", 0, 0.5, 0.5]], "relaxed_in": "r²SCAN", "starting_structure": "a calculated one from the Alexandria database"}, "values": {"sites": {"Y": {"Vzz_1e21_V_per_m2": 2.68, "asymmetry": 0.69}, "Pd": {"Vzz_1e21_V_per_m2": -8.1, "asymmetry": 0.55, "isotope": "105Pd", "quadrupole_coupling_size_MHz": 129, "highest_NQR_line_MHz": 36.8}, "Pt": {"Vzz_1e21_V_per_m2": -20.2, "asymmetry": 0.36, "Vzz_axis": "along c"}, "Ag": {"Vzz_1e21_V_per_m2": -6.95, "asymmetry": 0.46}}}, "ground_state": {"method": "r²SCAN", "program": "our DFT code", "energy_above_hull_meV_per_atom": 49, "magnetic_order": "none"}, "notes_on_the_results": {"notes": ["By Löwdin's projections in our DFT code, Pt's d orbitals hold 9.12 electrons, and dxy + dx²−y² − (dxz + dyz)/2 − dz² is −0.02, with z along the axis of Vzz. These counts move charge from anions to cations, so they compare only between sites with like neighbours, and to about 0.03 electron. A positive imbalance makes Vzz more positive, but uneven p orbitals, which aren't counted, often outweigh it.", "The gradient at Pd and Pt is what is left of large parts that cancel. In our repeats of gradients over 0.3 × 10²¹ V/m² that passed our other checks, our DFT code's and VASP's sizes differed by over a quarter at 3 of 36 sites of Pd.", "At Y, Pd and Ag, a coarser mesh of k-points may change the gradient by up to a quarter, or by 0.04 × 10²¹ V/m² where it is small."]}, "run_times": {"this_property": ["Our DFT code, r²SCAN single point with electric field gradients (4 atoms, 13,680 k-points): 3.8 min on 4 vCPUs (Intel Xeon).", "Our DFT code, r²SCAN single point with electric field gradients on a coarser k-mesh as a check (4 atoms, 5,460 k-points): 2.0 min on 4 vCPUs (Intel Xeon).", "Our DFT code, r²SCAN single point (4 atoms, 2,904 k-points): 49 s on 4 vCPUs (Intel Xeon).", "Together these used 26 vCPU-minutes."]}}